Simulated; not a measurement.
{"formula": "Sr3In3Sn8", "space_group": "Immm", "property": "Bader charges", "method": {"name": "r²SCAN, with Bader's analysis of the density", "program": "our DFT code", "known_error": "In our tests on over 100 crystals, our DFT code's and VASP's mean charges of an element differed by 0.01 e in the median, and by about 0.3 e at most, in perchlorates, where our DFT code's match a calculation with all the electrons."}, "notes": ["Sites are numbered by element in the order of the structure's list, and are given only where an element's atoms differ by 0.05 e or more.", "A Bader charge is not an oxidation state: in a salt it's usually smaller, and in an alloy it also counts how the atoms share the space.", "Our own script averages the atoms' charges, and gives any maximum of the density on a bond between two like atoms of a non-metal or metalloid to those atoms.", "Electrons between the atoms, as in an electride, count as an atom's unless the density has a maximum there.", "The values leave out spin–orbit coupling.", "The remaining notes are on the crystal's structure and ground state.", "r²SCAN puts grey tin, the reference for Sn, about 0.1 eV per atom too far below white tin, the metal (against the real difference in Mehl et al., arXiv:2010.07168). So a metal's formation energy can be about 0.1 eV too high for each Sn atom, as our fit to measured intermetallics also finds, with a wide scatter. That changes its energy above the hull only where elemental Sn is a competing phase."], "structure": {"cell": {"a": 5.391, "b": 11.424, "c": 13.712}, "sites": [["Sr", "2a", 0, 0, 0], ["Sr", "4i", 0, 0, 0.2992], ["In", "2d", 0.5, 0, 0.5], ["In", "4h", 0, 0.1758, 0.5], ["Sn", "8l", 0, 0.2726, 0.1406], ["Sn", "8l", 0, 0.3661, 0.3466]], "relaxed_in": "r²SCAN", "starting_structure": "a calculated one from the Alexandria database"}, "values": {"mean_charges_e": {"Sr": 1.37, "In": -0.15, "Sn": -0.46}, "charges_of_unlike_sites_e": {"In1": -0.1, "In2": -0.17, "Sn1": -0.4, "Sn2": -0.52}, "mean_basin_volumes_Å3": {"Sr": 22.1, "In": 28.5, "Sn": 33.8}}, "ground_state": {"method": "r²SCAN", "program": "our DFT code", "energy_above_hull_meV_per_atom": 118, "magnetic_order": "none"}, "run_times": {"this_property": ["Our DFT code, r²SCAN single point with Bader charges (14 atoms, 288 k-points): 29 s on 16 vCPUs (Intel Xeon)."]}}